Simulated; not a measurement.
{"step": "Ta(NH3)I2* → Ta(NH2)(HI)I*", "face": "ε-TaN(10-11)", "about": "Part of a network of reactions for the thermal atomic layer deposition of TaN on itself. The slab was cut from the crystal at rev-vdW-DF2's lattice (a = 5.210, c = 2.913 Å), and is 9.2 Å thick, with its lowest 58% of atoms held and N outermost. In rev-vdW-DF2 it had the lowest surface energy of 12 endings with the film's own formula, of 4 low-index faces that aren't polar, each in its smallest cell. In rev-vdW-DF2's tests of this slab with Cl, CO and an adatom, a finer k-mesh than the energies' moved an energy of adsorption by up to 0.02 eV (0.7%), a wider cell (where the site was the same) by 0.006 eV (0.3%), and more held layers by 0.03 eV (1.1%), where the percentages are of those energies' mean size. Vibrations are taken on a rigid slab, so by the reduced mass the stretch of a bond to one of its N, other than H's, can be a quarter or more too low. The film is taken to be this form of the crystal, though it may grow in another, or be amorphous.", "method": "Plane-wave PAW DFT in our DFT code. rev-vdW-DF2 made the structures and vibrations, from starts that learned potentials proposed, and r²SCAN+rVV10, optB88-vdW and RPBE are single points on those structures. optB88-vdW is close kin to rev-vdW-DF2, so their agreement shows little, and RPBE has no dispersion, so it binds large fragments too weakly. A star marks what is adsorbed. Each fragment is alone in its cell on a clean face, where a film that grows is crowded and rough. Energies are electronic, with no zero-point energy unless they say so. The slab is Ta48N48, with its lowest 56 atoms held, in a cell of 1.12 nm² by 25 Å, with a dipole correction. Its k-mesh is 2×2 shifted for structures and 3×3 shifted for energies, which are extrapolated from a Gaussian smearing of 0.2 eV. Each energy had a search for lower electronic states. rev-vdW-DF2's also tested for a magnet, and the other methods have spin only where it found one. Wavenumbers are with the slab held still, so by the reduced mass the stretch of a bond to one of its atoms is too low, by up to about half where that atom is much the lighter. Reactants and products are each at their lowest found, and apart, from runs that aren't among those timed here. Atoms count as bonded within 1.22 times the sum of their covalent radii plus 0.1 Å, and hollows of different stacking aren't told apart.", "search": "The learned potential PET-MAD began 36 scans and 80 guesses with the bonds half made, and refined the lowest, which it also tried at 24 other places. Another learned potential climbed from 32 copies of the lowest tops. A second search began from a low pose of Ta(NH3)I2* that DFT had relaxed. DFT tried 2 of the lowest paths, and a lower one may exist. Moves between sites and conformers are taken to be faster than the step. One calculator jumped between all these structures, which is the likely cause of any warning on its trajectory's energy.", "known_errors": ["Against 15 barriers of small molecules on Ru, Rh, Ir and NiAl, derived from measurements (three are those of functionals that match molecular beams, one of them RPBE), the mean absolute error was 0.41 eV (46% of the mean size) in rev-vdW-DF2, 0.50 (55%) in r²SCAN+rVV10, 0.35 (39%) in optB88-vdW and 0.16 (18%) in RPBE. On average rev-vdW-DF2 put the 7 from the gas 0.56 eV (77%) too low, the 5 splittings on the surface 0.29 eV (31%) too low and the 3 recombinations 0.28 eV (22%) too high. In rev-vdW-DF2, 29 differences between them of over 0.2 eV (0.87 on average) were 58% off, and 86% had the right sign. So rev-vdW-DF2 missed our pass mark (0.2 eV and 25%, with differences under 50% off and 85% right in sign). RPBE met it. Trends between faces are barely tested. No measured case had a halogen, a precursor or a large ligand, or was on Mo or a silicide.", "In all 26 whole reactions that were checked against tabulated enthalpies (of metal halides, carbonyls and RuO₄), all four methods put the way from the gaseous precursor to the film too far uphill, by a mean 1.6 to 1.9 eV a molecule (47% to 57% of the mean size). Their spread doesn't show this error, and how it's shared among the steps is unknown.", "A random 162 steps were searched again on PET-MAD alone, about three times as hard and from another seed. In rev-vdW-DF2 its top was over 0.1 eV lower (about 14% of a typical barrier) in 24, and that much higher in 11. Only 10 of the lower ones were converged saddles that lead to the products, and those were at most 0.5 eV lower.", "As a test of the program alone, VASP made r²SCAN+rVV10 single points on the same structures for 1099 steps of smaller fragments without spin. Its barriers differed from our DFT code's by a mean 0.004 eV (0.6% of their mean size), and by at most 0.03."], "outcome": "On the lowest proposed path DFT couldn't converge this step's saddle, so the barrier is only an estimate, which may be too high or too low. The top is no stationary point: DFT relaxed it with its reacting coordinates held where PET-MAD's path was highest, and with springs on any other bond within the adsorbate that was about to part. ", "reaction_energy_eV": {"rev-vdW-DF2": 1.35, "r²SCAN+rVV10": 1.5, "optB88-vdW": 1.33, "RPBE": 1.36, "range": "0.17 eV, 12% of their mean size (0.17 eV without RPBE)", "signs": "agree"}, "in_rev-vdW-DF2": {"apart": {"Ta(NH3)I2*": "Ta to 2 N and 4 Ta; I to 1 Ta; I to 2 Ta", "Ta(NH2)(HI)I*": "Ta to 2 N and 4 Ta; I to 1 Ta; N to 1 Ta"}, "at_the_top": {"bonds_to_the_slab_Å": {"Ta1–N(s)": [1.95, 2.07], "Ta1–Ta(s)": [2.8, 3.02, 3.06, 3.46], "I3–Ta(s)": [3.43], "N4–Ta(s)": [2.2]}, "own_bonds_Å": {"Ta1–I2": 2.74, "Ta1–I3": 3.21, "Ta1–N4": 2.24, "N4–H5": 1.03, "N4–H6": 1.03, "I3–H7": 1.71}, "bader_charge_e": 0.5, "bader_charges_e": {"Ta1": 1.59, "I2": -0.54, "I3": -0.07, "N4": -1.27, "H5": 0.38, "H6": 0.37, "H7": 0.04}, "work_function_eV": {"clean": 4.28, "with_it": 4.3}, "d_band_centre_of_the_bonded_atoms_when_clean_eV": 0.95, "largest_move_of_a_slab_atom_Å": 0.17, "wavenumbers_cm-1": "195i 12 26 36 40 52 96 133 167 208 272 372 398 474 562 760 796 1484 1529 3306 3381", "structure_Å": "Ta1 0.00 0.00 1.03; I2 -0.93 1.07 3.37; I3 0.71 -2.72 2.59; N4 2.14 0.23 1.67; H5 2.35 1.09 2.18; H6 2.84 -0.46 1.96; H7 1.31 -1.12 2.53; Ta(s) -1.56 0.26 -1.29; Ta(s) 0.40 2.86 -0.87; Ta(s) 0.46 -2.39 -0.82; N(s) 0.52 0.81 -0.80; Ta(s) 2.62 0.17 -0.47; N(s) -1.14 -1.31 0.14"}}, "run_times": ["a search for a fragment's poses with the learned potential PET-MAD (103 atoms): 795 s on 16 vCPUs (Intel Xeon).", "a search for a step's saddles with the learned potential PET-MAD, 2 runs (103 atoms): 3,145 to 4,145 s each on 16 vCPUs (AMD EPYC, Intel Xeon).", "rev-vdW-DF2 search for a saddle and its ends in our DFT code, with the learned potential PET-MAD choosing the steps, 3 runs (103 atoms): 2,572 to 4,780 s each on 16 vCPUs (AMD EPYC, Intel Xeon).", "rev-vdW-DF2 relaxation of a slab in our DFT code (96 atoms): 72 s on 16 vCPUs (AMD EPYC).", "rev-vdW-DF2 single point on a slab in our DFT code, with a search for lower electronic states, 3 runs (96 to 103 atoms): 51 to 1,028 s each on 16 vCPUs (AMD EPYC, Intel Xeon).", "r²SCAN+rVV10 single point on a slab in our DFT code, with a search for lower electronic states, 2 runs (96 to 103 atoms): 498 to 514 s each on 16 vCPUs (Intel Xeon).", "optB88-vdW single point on a slab in our DFT code, with a search for lower electronic states, 2 runs (96 to 103 atoms): 78 to 120 s each on 16 vCPUs (AMD EPYC).", "RPBE single point on a slab in our DFT code, with a search for lower electronic states, 2 runs (96 to 103 atoms): 87 to 153 s each on 16 vCPUs (AMD EPYC, Intel Xeon).", "searches for saddles and their ends with a learned potential, and not DFT (103 atoms): 47 s on one shared H100.", "rev-vdW-DF2 force constants of an adsorbate by finite differences in our DFT code, 2 runs (103 atoms): 403 to 586 s each on 16 vCPUs (AMD EPYC)."]}